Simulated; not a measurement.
{"formula": "YRh4Al3", "space_group": "R-3m", "property": "optical response and colour of a metal", "method": {"name": "r²SCAN", "program": "dft", "known_error": "In our tests on 21 metals, its reflectance near 633 nm missed the measured one by 4 percentage points in the median, but by 19 to 28 in copper, TiN and AuAl₂, and in an earlier test by 38 in VN."}, "notes": ["The spectrum is that of independent particles, without local fields or spin–orbit coupling. The free electrons' damping isn't calculated, but taken as 0.1 eV. The transitions between bands are smeared by 0.1 eV, and their lifetimes, which would smooth peaks and dips, are left out.", "A reflectance is a flat surface's at normal incidence, and the colour is that of its mirror reflection in daylight. They and ε are means over polarisations. The film is free-standing and has that mean ε, and the sunlight is AM1.5G. The sphere is far smaller than the wavelength, and a value for a range is a mean over photon energy.", "The lowest plasmon is taken as the first energy at which ε₁ rises through zero with an ε₂ under 2, or under 5 if that zero is sharp. The strongest peak of energy loss can lie far higher. Over 8 eV ε₁ often grazes zero, so the plasmon can be many eV wide, and another zero could have counted. Its energy hasn't been tested against measurement."], "structure": {"cell": {"a": 4.323, "c": 22.201}, "sites": [["Y", "3a", 0, 0, 0], ["Rh", "6c", 0, 0, 0.1296], ["Rh", "6c", 0, 0, 0.3878], ["Al", "3b", 0, 0, 0.5], ["Al", "6c", 0, 0, 0.2436]], "relaxed_in": "r²SCAN", "starting_structure": "a calculated one from the Alexandria database"}, "values": {"unscreened_plasma_energy_of_free_electrons_eV": 3.97, "least_unscreened_plasma_energy_over_polarisations_eV": 2.86, "polarisation_of_plasmon_and_onset": "across c", "lowest_plasmon_eV": 17.14, "interband_onset_eV": null, "reflectance_percent": {"450 nm": 47, "550 nm": 51, "633 nm": 52, "650 nm": 54}, "permittivity_at_633_nm": {"ε1": -0.55, "ε2": 18}, "interband_ε2": {"0.5 eV": 22, "0.75 eV": 24, "1 eV": 31, "1.25 eV": 34, "1.5 eV": 27, "2 eV": 17, "3 eV": 11, "5 eV": 7.7}, "plasmonic_quality_−ε1/ε2_at_633_nm": 0.03, "colour_CIELAB": {"L*": 76, "a*": -1, "b*": 4, "C*": 4}, "sunlight_absorbed_by_an_opaque_piece_percent": 45, "daylight_through_a_10_nm_film_percent": 26, "width_of_hyperbolic_range_eV": 0.0, "absorption_of_a_small_sphere_in_water_um2_per_um3": {"400 to 700 nm": 17, "700 to 1350 nm": 4.9}, "mean_interband_ε2_from_800_to_2500_nm": 28}, "ground_state": {"method": "r²SCAN", "program": "dft", "energy_above_hull_meV_per_atom": 69, "magnetic_order": "none"}, "notes_on_the_results": {"notes": ["The free electrons' plasma energy is 3.97 eV (4.4 across c and 2.9 along c). The plasmon is given for light polarised across c, where the crystal conducts best. That polarisation's ε₁ first rises through zero at 0.79 eV, but with an ε₂ of 23 that is too damped to count as a plasmon. The lowest zero that is sharp, or has little loss, is the plasmon at 17.14 eV.", "Up to 8 eV, the mean ε₂ of the transitions between bands has a local peak of 34 at 1.2 eV. For light polarised across c, the ε₂ of the transitions between bands is already over 1 at 0.3 eV, the lowest energy that is looked at, so no onset is given. A clear window, in which it stays under 1 just above the plasmon, is looked for only where the plasmon lies under 5 eV.", "At 633 nm, by axis, ε is −1.1 + 17i across c and 0.64 + 19i along c.", "The absorption of a small sphere of it in water has no strong, clear peak between 0.5 and 5 eV, but rises to 57 μm² per μm³ by 5 eV. The sphere's plasmon needs ε₁ near −3.5 and a small ε₂.", "From 4.72 eV to 5.46 eV, ε₁ is negative for one polarisation and positive for another, and that is the widest of several such stretches. But to count as hyperbolic it has to be larger in size than ε₂ in both, and no such range is 0.05 eV wide. Within that stretch it comes nearest at 5.08 eV, where ε is −1.2 + 7.7i across c and 1.4 + 6.4i along c."]}, "run_times": {"this_property": ["r²SCAN single point with independent-particle optics (8 atoms, 500 k-points, 107 bands, k·p interpolation between the k-points): 72 s on 4 vCPUs (Intel Xeon)."]}}